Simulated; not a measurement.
{"formula": "Li3At2Cl", "space_group": "Imm2", "property": "band gap", "method": {"name": "HSE06, without phonons or spin–orbit coupling, but for the values that name the coupling", "program": "dft", "known_error": "We have no test against measurement on compounds of At, and in our tests on ten ionic halides to which it gave 4 to 6 eV, HSE06 was 1.1 to 2.6 eV narrower than the measured band gap."}, "notes": ["The change that spin–orbit coupling makes to the gap is from HSE06 made self-consistent with it.", "Coordinates of k are in the reciprocal axes of the conventional cell.", "The remaining notes are on the crystal's structure and ground state.", "Nearly all the compounds of At from which the hull is built are copies of like elements' compounds, so a missing competing phase is likelier than usual.", "Spin–orbit coupling, left out unless a result names it, is strong in At. In our r²SCAN tests it raised four astatides' formation energies by 0.2 eV per At atom, lowered KAtF₄'s by as much, and narrowed the astatides' gaps by up to 0.9 eV."], "structure": {"cell": {"a": 4.415, "b": 13.35, "c": 6.019}, "sites": [["Li", "2a", 0, 0, 0], ["Li", "4d", 0, 0.3543, 0.1016], ["At", "4d", 0, 0.1617, 0.3116], ["Cl", "2b", 0, 0.5, 0.3215]], "relaxed_in": "r²SCAN+rVV10", "starting_structure": "a guess, made by putting other elements into another crystal's structure, with its cell estimated from like compounds, by learned potentials and a fit to DFT's volumes"}, "values": {"band_gap_eV": 3.99, "gap_type": "indirect", "valence_top_at": "zone-boundary point k = (0, 1, 0)", "conduction_bottom_at": "Γ", "least_direct_gap_eV": 4.09, "least_direct_gap_at": "Γ", "band_gap_with_spin_orbit_eV": 3.33, "gap_type_with_spin_orbit": "direct, or nearly so", "least_direct_gap_with_spin_orbit_eV": 3.33}, "ground_state": {"method": "r²SCAN+rVV10", "program": "dft", "energy_above_hull_meV_per_atom": 37, "band_gap_eV": 3.59, "band_gap_with_spin_orbit_eV": 3.0, "magnetic_order": "none"}, "run_times": {"this_property": ["HSE06 single point with band energies (6 atoms, 36 k-points, bands at 2 k-points): 21 s on 16 vCPUs (Intel Xeon).", "HSE06 single point (6 atoms, 32 k-points): 9 s on 16 vCPUs (Intel Xeon).", "HSE06+SOC single point (6 atoms, 32 k-points): 59 s on 16 vCPUs (Intel Xeon).", "Together these used 24 vCPU-minutes."]}}